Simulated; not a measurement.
{"formula": "Ca3SbN", "space_group": "Pm-3m", "property": "Bader charges", "method": {"name": "r²SCAN, with Bader's analysis of the density", "program": "our DFT code", "known_error": "In our tests on over 100 crystals, our DFT code's and VASP's mean charges of an element differed by 0.01 e in the median, and by about 0.3 e at most, in perchlorates, where our DFT code's match a calculation with all the electrons."}, "notes": ["A Bader charge is not an oxidation state: in a salt it's usually smaller, and in an alloy it also counts how the atoms share the space.", "Our own script averages the atoms' charges, and gives any maximum of the density on a bond between two like atoms of a non-metal or metalloid to those atoms.", "The values leave out spin–orbit coupling.", "The remaining notes are on the crystal's structure and ground state.", "With spin–orbit coupling a gap in r²SCAN is usually too narrow, so it needn't be nearer the real one than the gap without."], "caution": "The crystal's structure or ground state is in some doubt; see the notes after the results.", "structure": {"cell": {"a": 4.846}, "sites": [["Ca", "3c", 0, 0.5, 0.5], ["Sb", "1a", 0, 0, 0], ["N", "1b", 0.5, 0.5, 0.5]], "relaxed_in": "r²SCAN", "starting_structure": "a calculated one from the Materials Project"}, "values": {"mean_charges_e": {"Ca": 1.39, "Sb": -2.12, "N": -2.06}, "mean_basin_volumes_Å3": {"Ca": 14.2, "Sb": 51.4, "N": 19.9}}, "ground_state": {"method": "r²SCAN", "program": "our DFT code", "energy_above_hull_meV_per_atom": 0, "magnetic_order": "none"}, "notes_on_the_results": {"notes": ["The remaining notes are on the crystal's structure and ground state.", "Learned potentials relaxed some other structures of this formula and put them higher, and DFT didn't calculate them, so one may still be lower.", "Without spin–orbit coupling, a narrow gap in r²SCAN of a compound of Sb, Te, Hg or Tl can be too wide as well as too narrow."]}, "run_times": {"this_property": ["Our DFT code, r²SCAN single point with Bader charges (5 atoms, 500 k-points): 4 s on 4 vCPUs (AMD EPYC)."]}}